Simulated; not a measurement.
{"step": "CH3NC(CH3)NCH2* → CH3NC(CH3)NCH* + H*", "face": "CoSi₂(110)", "about": "Part of a network of reactions for the thermal atomic layer deposition of CoSi2 on itself. The slab was cut from the crystal at rev-vdW-DF2's lattice (a = 5.349 Å), and is 7.6 Å thick, with its lowest 60% of atoms held and Co and Si outermost. In rev-vdW-DF2 its surface energy is 16% above that of the lowest face that was tried, (111), at chemical potentials midway between those of the film's equilibria with its two neighbouring solids. In rev-vdW-DF2's tests of this slab with Cl, CO and an adatom, a finer k-mesh than the energies' moved an energy of adsorption by up to 0.03 eV (1.8%), a wider cell (where the site was the same) by 0.02 eV (1.3%), and more held layers by 0.03 eV (1.8%), where the percentages are of those energies' mean size.", "method": "Plane-wave PAW DFT in our DFT code. rev-vdW-DF2 made the structures and vibrations, from starts that learned potentials proposed, and r²SCAN+rVV10, optB88-vdW and RPBE are single points on those structures. optB88-vdW is close kin to rev-vdW-DF2, so their agreement shows little, and RPBE has no dispersion, so it binds large fragments too weakly. A star marks what is adsorbed. Each fragment is alone in its cell on a clean face, where a film that grows is crowded and rough. Energies are electronic, with no zero-point energy unless they say so. The slab is Co30Si60, with its lowest 54 atoms held, in a cell of 1.21 nm² by 25 Å, with a dipole correction. Its k-mesh is 2×2 shifted for structures and 3×3 shifted for energies, which are extrapolated from a Gaussian smearing of 0.2 eV. Each energy had a search for lower electronic states. rev-vdW-DF2's also tested for a magnet, and the other methods have spin only where it found one. Wavenumbers are with the slab held still, so by the reduced mass the stretch of a bond to one of its atoms is too low, by up to about half where that atom is much the lighter. Reactants and products are each at their lowest found, and apart, from runs that aren't among those timed here. Free molecules and solids were relaxed in rev-vdW-DF2 too, in cells and meshes of their own, and each method has one cutoff for them and the slab. Atoms count as bonded within 1.22 times the sum of their covalent radii plus 0.1 Å, and hollows of different stacking aren't told apart.", "search": "The learned potential PET-MAD began 18 scans and 40 guesses with the bonds half made, and refined the lowest, which it also tried at 24 other places. Another learned potential climbed from 32 copies of the lowest tops. DFT tried 2 of the lowest paths, and a lower one may exist. Moves between sites and conformers are taken to be faster than the step. One calculator jumped between all these structures, which is the likely cause of any warning on its trajectory's energy.", "known_errors": ["Against 15 barriers of small molecules on Ru, Rh, Ir and NiAl, derived from measurements (three are those of functionals that match molecular beams, one of them RPBE), the mean absolute error was 0.41 eV (46% of the mean size) in rev-vdW-DF2, 0.50 (55%) in r²SCAN+rVV10, 0.35 (39%) in optB88-vdW and 0.16 (18%) in RPBE. On average rev-vdW-DF2 put the 7 from the gas 0.56 eV (77%) too low, the 5 splittings on the surface 0.29 eV (31%) too low and the 3 recombinations 0.28 eV (22%) too high. In rev-vdW-DF2, 29 differences between them of over 0.2 eV (0.87 on average) were 58% off, and 86% had the right sign. So rev-vdW-DF2 missed our pass mark (0.2 eV and 25%, with differences under 50% off and 85% right in sign). RPBE met it. Trends between faces are barely tested. No measured case had a halogen, a precursor or a large ligand, or was on Mo or a silicide.", "A random 162 steps were searched again on PET-MAD alone, about three times as hard and from another seed. In rev-vdW-DF2 its top was over 0.1 eV lower (about 14% of a typical barrier) in 24, and that much higher in 11. Only 10 of the lower ones were converged saddles that lead to the products, and those were at most 0.5 eV lower.", "As a test of the program alone, VASP made r²SCAN+rVV10 single points on the same structures for 1099 steps of smaller fragments without spin. Its barriers differed from our DFT code's by a mean 0.004 eV (0.6% of their mean size), and by at most 0.03."], "outcome": "The top is a saddle that was converged on DFT's forces, with a negative curvature along its mode. DFT relaxations from its two sides gave the structures before and after it. Those could stop at 0.05 eV/Å, so either may be a shelf and no true minimum.", "top_above_the_reactants_eV": {"rev-vdW-DF2": 0.9, "r²SCAN+rVV10": 0.87, "optB88-vdW": 0.99, "RPBE": 1.03, "range": "0.16 eV, 17% of their mean size (0.12 eV without RPBE)"}, "top_above_the_free_molecule_eV": {"rev-vdW-DF2": -2.47, "r²SCAN+rVV10": -2.87, "optB88-vdW": -2.42, "RPBE": -1.01, "range": "1.86 eV, 85% of their mean size (0.45 eV without RPBE)", "signs": "agree"}, "reaction_energy_eV": {"rev-vdW-DF2": 0.51, "r²SCAN+rVV10": 0.47, "optB88-vdW": 0.52, "RPBE": 0.68, "range": "0.21 eV, 39% of their mean size (0.05 eV without RPBE)", "signs": "agree"}, "rates": {"about": "By transition-state theory, at kT/h over the highest in free energy of the top and the two sides, with no tunnelling, diffusion or count of equivalent paths. Where two fragments meet, a constant is per site, and is to be multiplied by both coverages. The adsorbate's atoms vibrate harmonically on a rigid slab, with imaginary modes and those under 50 cm⁻¹ raised to that, which understates the entropy of what is loosely bound.", "°C": [200, 300, 400], "forward": {"rev-vdW-DF2_zero_point_change_to_the_top_eV": -0.18, "rev-vdW-DF2_prefactor_over_the_top_at_300_°C_per_s": "7.2e+12", "log10_rate_constant_per_s": {"rev-vdW-DF2": [5.1, 6.5, 7.5], "r²SCAN+rVV10": [5.4, 6.8, 7.7], "optB88-vdW": [4.2, 5.7, 6.9], "RPBE": [3.7, 5.4, 6.6], "range": [1.7, 1.4, 1.1], "range_without_RPBE": [1.2, 1.1, 0.8]}}, "backward": {"rev-vdW-DF2_zero_point_change_to_the_top_eV": -0.04, "rev-vdW-DF2_prefactor_over_the_top_at_300_°C_per_s": "2.3e+13", "log10_rate_constant_per_s": {"rev-vdW-DF2": [9.6, 10.3, 10.8], "r²SCAN+rVV10": [9.4, 10.2, 10.7], "optB88-vdW": [8.8, 9.6, 10.2], "RPBE": [10.1, 10.7, 11.2], "range": [1.3, 1.1, 1.0], "range_without_RPBE": [0.8, 0.7, 0.6]}}, "from_the_gas": {"about": "Of an ideal gas that is trapped at every collision, and then either leaves or takes this step, on 15 sites a nm².", "collisions_per_site_and_s_at_10_Pa": [8800.0, 8000.0, 7400.0], "log10_chance_per_collision": {"rev-vdW-DF2": [0.0, 0.0, 0.0], "r²SCAN+rVV10": [0.0, 0.0, 0.0], "optB88-vdW": [0.0, 0.0, 0.0], "RPBE": [0.0, 0.0, 0.0], "range": [0.0, 0.0, 0.0], "range_without_RPBE": [0.0, 0.0, 0.0]}}}, "in_rev-vdW-DF2": {"apart": {"CH3NC(CH3)NCH2*": "C to 1 Si; N to 1 Si; N to 1 Co", "CH3NC(CH3)NCH*": "C to 2 Si; N to 1 Co; N to 1 Si", "H*": "H to 1 Co and 1 Si"}, "along_the_path": {"before": {"eV_against_the_top_on_the_structures_mesh": -0.91, "parting_C1–H2_Å": 1.1, "bonded": "C to 1 Si; N to 1 Si; N to 1 Co"}, "top": {"eV_against_the_top_on_the_structures_mesh": 0.0, "parting_C1–H2_Å": 1.69, "bonded": "C to 1 Si; H to 1 Co; N to 1 Si; N to 1 Co"}, "after": {"eV_against_the_top_on_the_structures_mesh": -0.25, "parting_C1–H2_Å": 2.54, "bonded": "C to 1 Si; H to 1 Co and 1 Si; N to 1 Si; N to 1 Co"}}, "at_the_top": {"bonds_to_the_slab_Å": {"C1–Si(s)": [1.86], "H2–Co(s)": [1.62], "N4–Si(s)": [1.86], "N10–Co(s)": [1.97]}, "own_bonds_Å": {"C1–N4": 1.38, "N4–C5": 1.38, "C5–C6": 1.5, "C5–N10": 1.31, "N10–C11": 1.46}, "bader_charge_e": -1.37, "bader_charges_e": {"C1": -0.26, "N4": -1.42, "C5": 1.0, "C6": 0.02, "N10": -1.11, "C11": 0.33}, "work_function_eV": {"clean": 5.09, "with_it": 3.95}, "d_band_centre_of_the_bonded_atoms_when_clean_eV": -1.17, "largest_move_of_a_slab_atom_Å": 0.23, "wavenumbers_cm-1": "881i 60 97 122 134 161 167 250 287 305 380 394 525 542 592 646 705 830 846 973 1006 1048 1083 1120 1206 1217 1310 1355 1383 1412 1424 1434 1456 1468 1553 2920 2943 2992 2994 3024 3047 3077", "structure_Å": "C1 0.00 0.00 1.48; H2 -0.04 1.65 1.12; H3 0.53 0.10 2.44; N4 -1.34 -0.33 1.49; C5 -2.25 0.06 2.45; C6 -1.72 0.40 3.81; H7 -1.09 1.31 3.72; H8 -1.09 -0.40 4.20; H9 -2.52 0.62 4.52; N10 -3.50 0.13 2.06; C11 -4.58 0.35 3.02; H12 -4.33 -0.02 4.03; H13 -5.47 -0.18 2.67; H14 -4.82 1.43 3.07; Si(s) 0.84 -0.43 -0.12; Co(s) 1.16 1.92 0.06; Si(s) -1.98 -1.20 -0.03; Co(s) -3.93 0.15 0.14"}}, "notes": ["No barrier was sought between the gas and its adsorbed state."], "run_times": ["a search for a fragment's poses with the learned potential PET-MAD (104 atoms): 1,006 s on 16 vCPUs (AMD EPYC).", "a search for a step's saddles with the learned potential PET-MAD (104 atoms): 648 s on 16 vCPUs (AMD EPYC).", "rev-vdW-DF2 search for a saddle and its ends in our DFT code, with the learned potential PET-MAD choosing the steps (104 atoms): 1,179 s on 16 vCPUs (Intel Xeon).", "rev-vdW-DF2 relaxation of a slab in our DFT code (90 atoms): 25 s on 16 vCPUs (AMD EPYC).", "rev-vdW-DF2 single point on a slab in our DFT code, with a search for lower electronic states, 3 runs (90 to 104 atoms): 59 to 470 s each on 16 vCPUs (AMD EPYC, Intel Xeon).", "r²SCAN+rVV10 single point on a slab in our DFT code, with a search for lower electronic states, 2 runs (90 to 104 atoms): 132 to 246 s each on 16 vCPUs (AMD EPYC, Intel Xeon).", "optB88-vdW single point on a slab in our DFT code, with a search for lower electronic states, 2 runs (90 to 104 atoms): 69 to 154 s each on 16 vCPUs (AMD EPYC, Intel Xeon).", "RPBE single point on a slab in our DFT code, with a search for lower electronic states, 2 runs (90 to 104 atoms): 38 to 59 s each on 16 vCPUs (AMD EPYC, Intel Xeon).", "searches for saddles and their ends with a learned potential, and not DFT (104 atoms): 30 s on one shared H100.", "rev-vdW-DF2 force constants of an adsorbate by finite differences in our DFT code, 3 runs (104 atoms): 538 to 855 s each on 16 vCPUs (AMD EPYC, Intel Xeon)."]}